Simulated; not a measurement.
{"formula": "YAcNpO6", "space_group": "P-31c", "property": "magnetic ordering temperature, exchange couplings and magnons", "method": {"name": "r²SCAN+U (U = 1 eV on Np) fit to collinear orders' energies, with a classical Monte Carlo", "program": "The DFT code and UppASD 6.0.2", "known_error": "Our tests had too few crystals with such spins to give its error."}, "notes": ["These values belong to the calculated collinear order, which may well not be the real one, and another order would have others.", "The couplings are from the energies of collinear orders, with the relaxed crystal held. 10 runs were made, in cells of up to 36 atoms. The k-meshes have 16 to 48 points.", "The Curie–Weiss temperature is much rougher than an ordering temperature, and can have the wrong sign where couplings compete.", "With the same couplings, quantum spins S would have mean-field and Curie–Weiss temperatures (S + 1)/S times as large as these classical ones.", "With a U the couplings and magnons may still be too strong. Classical spins order too low, which can hide that in the temperature.", "The remaining notes are on the crystal's structure and ground state.", "The ground state's moments on neptunium are the spins alone, without the orbital moments that spin–orbit coupling brings. The real moments on neptunium, and their order, may be quite different, or they may vanish.", "With spin–orbit coupling a gap in r²SCAN+U is usually too narrow, so it needn't be nearer the real one than the gap without.", "r²SCAN+U can choose the wrong magnetic order, or give one to a crystal that really has none."], "caution": "Some of these results are doubtful; see the notes after them.", "structure": {"cell": {"a": 5.806, "c": 10.249}, "sites": [["Y", "2c", "1/3", "2/3", 0.25], ["Ac", "2b", 0, 0, 0], ["Np", "2d", "2/3", "1/3", 0.25], ["O", "12i", 0.0247, 0.3741, 0.6416]], "relaxed_in": "r²SCAN+U (U = 1 eV on Np)", "starting_structure": "a calculated one from the Alexandria database"}, "values": {"curie_temperature_K": null}, "ground_state": {"method": "r²SCAN+U", "program": "dft", "energy_above_hull_meV_per_atom": 9, "magnetic_order": "ferromagnetic", "kind_of_order_is_decided_in_this_method": false}, "notes_on_the_results": {"notes": ["Because of the f moments of Np, none of the figures below is given as a value.", "They are fitted to E = −Σ J e·e over pairs of unit vectors, so a positive J favours parallel spins. There are 3 couplings, out to 8.4 Å, which take in those of longer bonds. The fit misses the energies by 0.00 meV per spin, where those energies span 0.33 meV per spin. The spins are Np 1.0 μB, by the orders' net moments. Spin–orbit coupling is left out, and the functional describes the f moments of Np badly, so what follows may be far from the truth.", "The chief couplings in meV, each with the first atom's number of such neighbours: Np–Np +0.05 (6 at 5.81 Å), +0.03 (6 at 6.12 Å), −0.03 (6 at 8.44 Å).", "All of one atom's couplings add up to: Np +0.28 meV.", "Cooled in UppASD, the model ends in another collinear order, 0.02 meV per spin below this order. That gain is 12.1% of the cooled state's energy. In that state the Np–Np pairs at 6.12 Å that are parallel in this order have a mean cosine of −1.00, and the Np–Np pairs at 8.44 Å that are parallel in this order have a mean cosine of −1.00.", "In a classical Monte Carlo (UppASD) the cooled state orders at 0.77 K, against 1.2 K in mean field. That state isn't the collinear order that was calculated. The Curie–Weiss temperature is +1.1 K for these classical spins.", "The remaining notes are on the crystal's structure and ground state.", "The magnetic order is undecided, since the lowest states are too close to rank with confidence.", "The gap depends on the order: in r²SCAN+U and on the same k-points, another state, with opposed spins and no net moment, has a gap that is 0.09 eV wider."]}, "run_times": {"this_property": ["r²SCAN+U single point, 2 runs (18 atoms, 48 k-points, spin-polarised): 45 to 71 s each on 4 vCPUs (Intel Xeon).", "r²SCAN+U single point, 8 runs (36 atoms, spin-polarised): from 38 s (32 k-points) to 89 s (16 k-points) on 16 vCPUs (Intel Xeon), summing to 7.6 min.", "UppASD, classical Heisenberg Monte Carlo temperature scan with the model's ground state (2 spins and 18 couplings per cell, supercells of some thousands of spins): 28 s on 16 vCPUs (Intel Xeon).", "Together these used 2.3 vCPU-hours."]}}